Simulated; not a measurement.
{"formula": "RbK2SbCl6", "space_group": "R3", "property": "effective masses", "method": {"name": "r²SCAN+rVV10 without spin–orbit coupling or phonons, as the bare bands' conductivity masses, averaged over each edge's carriers at 300 K", "program": "The DFT code and BoltzTraP2 26.3.1"}, "notes": ["A carrier's mass is the harmonic mean over directions.", "The distance to the next band is the least at one k-point, among the states within 0.1 eV of the edge.", "A density-of-states mass gives the effective density of states at 300 K, and can lie under the conductivity mass where a band isn't parabolic.", "Spin–orbit coupling on its heavy atoms can change the masses markedly.", "Coordinates of k are in the reciprocal axes of the conventional cell.", "The remaining notes are on the crystal's structure and ground state.", "The gap of a halide in r²SCAN+rVV10 is typically 25 to 35% too narrow, by our tests.", "With spin–orbit coupling a gap in r²SCAN+rVV10 is usually too narrow, so it needn't be nearer the real one than the gap without."], "caution": "Some of these results are doubtful; see the notes after them.", "structure": {"cell": {"a": 7.746, "c": 19.252}, "sites": [["Rb", "3a", 0, 0, 0], ["K", "3a", 0, 0, 0.211], ["K", "3a", 0, 0, 0.7259], ["Sb", "3a", 0, 0, 0.5128], ["Cl", "9b", 0.0037, 0.7384, 0.5975], ["Cl", "9b", 0.0492, 0.3432, 0.109]], "relaxed_in": "r²SCAN+rVV10", "starting_structure": "a calculated one from the Alexandria database"}, "values": {"electron_mass_mₑ": 4.1, "electron_masses_by_direction_mₑ": {"in the ab plane": 4.2, "along c": 4.0}, "electron_density_of_states_mass_mₑ": 4.4, "effective_density_of_conduction_states_at_300_K_per_cm3": 2.3e+20, "conduction_bottom_at": "zone-boundary point k = (0, 0, 1.5)", "distance_to_the_next_conduction_band_eV": 0.06, "hole_mass_mₑ": 12, "hole_masses_by_direction_mₑ": {"in the ab plane": 13, "along c": 11}, "hole_density_of_states_mass_mₑ": 10, "effective_density_of_valence_states_at_300_K_per_cm3": 8.2e+20, "valence_top_at": "zone-boundary point k = (0, 0, 1.5)", "distance_to_the_next_valence_band_eV": 1.19}, "ground_state": {"method": "r²SCAN+rVV10", "program": "dft", "energy_above_hull_meV_per_atom": 46, "magnetic_order": "none"}, "notes_on_the_results": {"on_the_method": {"known_error": "We have no test on bands as narrow as its electrons' and holes', whose masses depend strongly on the functional, and whose real carriers often hop as small polarons."}}, "run_times": {"this_property": ["r²SCAN+rVV10 single point with band energies, 2 runs (10 atoms, 3×3×3 k-mesh): 15 s (bands at 7 k-points) and 23 s (bands at 30 k-points) on 4 vCPUs (Intel Xeon).", "r²SCAN+rVV10 single point with band energies, 3 runs (10 atoms, 3×3×3 k-mesh): from 11 s to 34 s (both of those: bands at 320 k-points) on 16 vCPUs, summing to 60 s.", "BoltzTraP2, band interpolation and Boltzmann transport (10 atoms, 4 bands, 179 irreducible k-points): 4 s on 4 vCPUs (Intel Xeon).", "Together these used 19 vCPU-minutes."]}}